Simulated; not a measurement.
{"formula": "SrPd2F11", "space_group": "I4/mcm", "property": "orbital make-up of the electronic states", "method": {"name": "r²SCAN, with Löwdin's projections of the states", "program": "our DFT code", "known_error": "In our tests on 61 crystals, our DFT code and VASP agreed within 0.05 eV on a centre and 1 point on a share nine times in ten, but another choice of orbitals often changes a share by 10 to 60% of itself, and typically moves a centre by 0.1 eV, or by 0.3 for an early metal's d and 0.7 for a metal's p."}, "notes": ["Our DFT code projects the states on free atoms' orbitals, made orthogonal by Löwdin's method, and our own script averages over energy, so counts and shares are approximate.", "A shell's centre is the mean energy of the middle 80% of its filled states, over all its element's atoms, and its marks are the means around their 10% and 90% points. Its count includes its share of the bonds, so a formally empty shell has one too.", "What a shell has below the lowest energy that is counted, as in the 2s bands of N, O and F, is left out, so its count can be short.", "Energies are from the Fermi level, and states are counted down to −12 eV. A shell may have gaps between its marks, so its centre is a mean and needn't be a level. Weight in a distant band can pull a mark far out, and the centre too.", "Densities of states are of both spins, and are converged to about 5%, except beside narrow peaks and in dips. Those at the Fermi level are averaged over about 0.1 eV, so beside a steep edge they take in its tail.", "The rest of the states lies in shells that aren't named, such as most elements' outer s, or in no orbital, as between the atoms. Most metals' empty p shells aren't projected on, so their neighbours' counts and shares take in part of that weight.", "The empty d shell of Sr is projected on for the shares, and not for the counts.", "The d shell of Sr is wide enough to take in part of the neighbours' states, so its weight at the Fermi level can be too high.", "The remaining notes are on the crystal's structure and ground state.", "Without a U, r²SCAN can turn an insulating oxide or halide with moments into a metal.", "r²SCAN can give a metal moments that are too large, or that the real one lacks, and can choose the wrong order."], "caution": "The crystal's structure or ground state is in some doubt; see the notes after the results.", "values": {"filled_shells": {"Pd 4d": {"electrons_per_atom": 7.4, "centre_eV": -3.87, "lower_mark_eV": -6.1, "upper_mark_eV": -0.3}, "F 2p": {"electrons_per_atom": 5.5, "centre_eV": -2.46, "lower_mark_eV": -5.1, "upper_mark_eV": -0.7}}, "states_at_the_fermi_level_per_eV_per_atom": 0.71, "mean_states_per_eV_per_atom_in_ranges_from_the_fermi_level": {"−1.5 to 0 eV": 0.99, "−0.3 to 0 eV": 1.13, "0 to 0.3 eV": 0.24, "0 to 1.5 eV": 0.048}, "shares_at_the_fermi_level_percent": {"F 2p": 62, "Pd 4d": 36, "the rest": 2}, "states_at_the_fermi_level_per_eV_per_atom_of_its_element": {"Sr 4d": 0.021, "Pd 4d": 1.78, "F 2p": 0.56}}, "structure": {"cell": {"a": 8.934, "c": 10.621}, "sites": [["Sr", "4a", 0, 0, 0.25], ["Pd", "8h", 0.158, 0.658, 0], ["F", "4d", 0, 0.5, 0], ["F", "8h", 0.3025, 0.8025, 0], ["F", "32m", 0.0544, 0.2336, 0.3738]], "relaxed_in": "r²SCAN", "starting_structure": "a calculated one from the Alexandria database"}, "ground_state": {"method": "r²SCAN", "program": "our DFT code", "energy_above_hull_meV_per_atom": 32, "magnetic_order": "ferromagnetic", "kind_of_order_is_decided_in_this_method": false}, "notes_on_the_results": {"notes": ["Within 1.5 eV of the Fermi level the density of states, per eV and atom and averaged over about 0.1 eV, is highest (2.04) at −1.35 eV. It stays above half of that from −2.43 to −1.18 eV, which reaches beyond those 1.5 eV. Within 1.5 eV of the Fermi level it is lowest (0.000) at +0.95 eV.", "The remaining notes are on the crystal's structure and ground state.", "The magnetic order is undecided, since the lowest states are too close to rank with confidence.", "The ground state's Fermi level lies about 0.1 eV below a gap of about 1.6 eV, with 2 holes between them for every 28 atoms."]}, "run_times": {"this_property": ["Our DFT code, r²SCAN single point with density of states, 2 runs (28 atoms, 6×6×6 k-mesh, 11×11×11 k-mesh for the density of states, spin-polarised): 2.1 to 2.5 min each on 16 vCPUs (AMD EPYC).", "Of these, the runs added for the analysis of the shells (methods run: r²SCAN) used 33 vCPU-minutes.", "Of these, the runs added for the analysis of the Fermi level (methods run: r²SCAN) used 39 vCPU-minutes.", "A calculation may also rest on runs that weren't added for it."]}}